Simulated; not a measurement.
{"formula": "Ca2PbHfO6", "space_group": "P2_1/c", "property": "relaxed structure and formation energy", "method": {"name": "r²SCAN", "program": "dft", "known_error": "On oxides and halides in our tests, it missed measured formation enthalpies by 0.07 eV per atom and volumes by 1% on average. Its competing phases and elements may have used any of our builds. Put on one zero, their energies agreed within 0.13 meV per atom in nine of ten, but about one magnetic run in fifty ended in another state."}, "notes": ["A learned potential took the relaxation's first steps, and DFT finished it. No distortion of lower symmetry was looked for, except any that an order of spins or orbitals brings, so the crystal may be unstable against one.", "The values with spin–orbit coupling rest on a further run, with no atom moved. All the others leave it out. In our tests on four compounds of Pb, formation energies lay 0.12 eV per atom below measured enthalpies on average without the coupling, and 0.03 below with it.", "The hull is built from a list of measured and predicted phases of these elements, in the same method. Most of those were relaxed by a learned potential and then loosely by DFT, which in a few left the potential's cell as it was.", "In our tests the cohesive energies of 22 transition metals missed by 0.4 eV per atom on average, and a compound carries its elements' errors in proportion.", "Without spin–orbit coupling, which lowers free atoms of Tl, Pb, Bi and Po, the cohesive energy is too high.", "A label such as O1 counts that element's sites, in the structure's order.", "The formation energy is relative to fcc Ca, fcc Pb, hcp Hf and O₂ molecules.", "Our list of phases has no other structure of this formula, so none was compared.", "The gap in r²SCAN is typically 20 to 30% too narrow, by our tests."], "values": {"formation_energy_eV_per_atom": -2.794, "energy_above_hull_meV_per_atom": 15, "cohesive_energy_eV_per_atom": 5.83, "band_gap_eV": 2.94, "gap_is_direct": false, "least_direct_gap_eV": 3.09, "density_g_per_cm3": 7.1, "volume_Å3_per_atom": 13.14, "magnetic_order": "none", "formation_energy_with_spin_orbit_eV_per_atom": -2.768, "band_gap_with_spin_orbit_eV": 2.94, "least_direct_gap_with_spin_orbit_eV": 3.11, "dimensions_of_bonding": 3, "is_polar": false, "nearest_neighbours_Å": {"Hf–O": 2.07, "Pb–O": 2.16, "Ca–O": 2.32}, "neighbours": {"Ca": "8 O at 2.32 to 2.93 Å [1 more O at 3.41 Å]", "Pb": "6 O (2 at 2.16, 2 at 2.17 and 2 at 2.18 Å) [PbO₆ octahedron, angles 87 to 93°]", "Hf": "6 O (2 at 2.07, 2 at 2.08 and 2 at 2.09 Å) [HfO₆ octahedron]", "O1": "1 Hf at 2.07 Å, 1 Pb at 2.16 Å and 3 Ca (1 at 2.35, 1 at 2.68 and 1 at 2.84 Å)", "O2": "1 Hf at 2.08 Å, 1 Pb at 2.17 Å and 3 Ca (1 at 2.35, 1 at 2.63 and 1 at 2.93 Å)", "O3": "1 Hf at 2.09 Å, 1 Pb at 2.18 Å and 2 Ca at 2.32 and 2.42 Å"}, "shortest_distances_of_other_pairs_Å": {"Ca–Pb": 3.27, "Ca–Hf": 3.29, "Ca–Ca": 3.92}, "lowest_mixture_of_other_formulas": [{"formula": "CaHfO3", "space_group": "Pnma", "share_of_atoms": 0.5, "formation_energy_eV_per_atom": -3.654, "structure_is_from": "the Materials Project"}, {"formula": "CaPbO3", "space_group": "R-3", "share_of_atoms": 0.5, "formation_energy_eV_per_atom": -1.964, "structure_is_from": "OQMD"}], "energy_above_that_mixture_meV_per_atom": 15}, "structure": {"cell": {"a": 5.601, "b": 5.817, "c": 9.803, "beta": 124.64}, "sites": [["Ca", "4e", 0.2325, 0.0555, 0.7476], ["Pb", "2a", 0, 0, 0], ["Hf", "2d", 0.5, 0, 0.5], ["O", "4e", 0.1423, 0.1918, 0.4429], ["O", "4e", 0.2479, 0.7047, 0.4364], ["O", "4e", 0.3706, 0.0481, 0.256]], "relaxed_in": "r²SCAN", "before_relaxation": {"source": "a calculated one from the Alexandria database", "space_group": "P2_1/c", "cell": {"a": 5.657, "b": 5.863, "c": 9.903, "beta": 124.64}, "sites": [["Ca", "4e", 0.2324, 0.0539, 0.747], ["Pb", "2a", 0, 0, 0], ["Hf", "2d", 0.5, 0, 0.5], ["O", "4e", 0.1442, 0.1906, 0.4434], ["O", "4e", 0.2479, 0.7064, 0.4354], ["O", "4e", 0.3724, 0.0491, 0.2575]]}}, "notes_on_the_results": {"notes": ["Through its 8 O, Ca shares faces with 1 Pb and 1 Hf, edges with 4 Ca, 2 Pb and 2 Hf, and corners with 6 Ca, 1 Pb and 1 Hf. Through its 6 O, Pb shares faces with 2 Ca, edges with 4 Ca, and corners with 2 Ca and 6 Hf. Through its 6 O, Hf shares faces with 2 Ca, edges with 4 Ca, and corners with 2 Ca and 6 Pb.", "No moments survive from a start with parallel spins.", "The band gap is indirect, from the zone-boundary point k = (0.5, 0, 0) to Γ. The least direct gap lies at Γ. Here k is in the reciprocal axes of the conventional cell."]}, "run_times": {"relaxation_and_ground_state": ["The learned potential PET-MAD, first guess at the structure, which DFT may not use (20 atoms): 13 s on 4 vCPUs (Intel Xeon).", "r²SCAN single point, 2 runs (20 atoms): 8 s (24 k-points) and 38 s (36 k-points, spin-polarised) on 4 vCPUs (Intel Xeon).", "r²SCAN single point (20 atoms, 150 k-points): 21 s on 16 vCPUs (Intel Xeon).", "r²SCAN relaxation (20 atoms, 36 k-points, 5 steps): 16 s on 16 vCPUs (Intel Xeon).", "r²SCAN single point with band energies, 2 runs (20 atoms, 36 k-points): 14 s (bands at 45 k-points) and 16 s (bands at 97 k-points) on 16 vCPUs (Intel Xeon).", "r²SCAN+SOC single point with band energies (20 atoms, 24 k-points, bands at 12 k-points): 22 s on 16 vCPUs (Intel Xeon).", "Together these used 28 vCPU-minutes."]}}